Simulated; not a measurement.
{"formula": "Cs2In2(Te4O10)(TeO3)2", "space_group": "P-1", "property": "an insulator's quasiparticle gap, as photoemission measures it", "method": {"name": "G₀W₀, starting from the crystal as relaxed in r²SCAN", "program": "dft", "settings": {"start": "HSE06"}, "as_run": ["G₀W₀ from HSE06, by the DFT code, on the structure that r²SCAN relaxed in the DFT code, with the screening's full dependence on frequency and without spin–orbit coupling or phonons."], "by_quantity": ["band gap, least direct gap: G₀W₀ from HSE06"], "in_general": "One step of many-body perturbation theory corrects a starting functional's band edges for screened exchange and correlation. Excitons, phonons and spin–orbit coupling, which usually lower absorption edges, are left out. Started from r²SCAN it averaged 0.1 eV above 24 simple solids' measured gaps, and started from HSE06 0.3, scattering by 0.2. From r²SCAN, shallow filled d levels left gaps too narrow, by 1.4 eV in CuCl and 0.5 in ZnO, probably partly because our basis is incomplete. The DFT code calculates the quasiparticle levels. Our own scripts extrapolate them in plane waves and k-points, interpolate the corrections onto the crystal's denser bands, and for heavy atoms may estimate spin–orbit coupling from its effect in r²SCAN."}, "notes": ["G₀W₀ from HSE06, by the DFT code, on the structure that r²SCAN relaxed in the DFT code, with the screening's full dependence on frequency and without spin–orbit coupling or phonons."], "caution": "Some of these results are doubtful; see the notes after them.", "structure": {"cell": {"a": 5.831, "b": 7.849, "c": 11.349, "alpha": 79.27, "beta": 89.44, "gamma": 70.03}, "sites": [["Cs", "2i", 0.1743, 0.6128, 0.3385], ["In", "1a", 0, 0, 0], ["In", "1f", 0.5, 0, 0.5], ["Te", "2i", 0.0721, 0.8276, 0.6524], ["Te", "2i", 0.2191, 0.5136, 0.9206], ["Te", "2i", 0.4856, 0.0227, 0.1655], ["O", "2i", 0.1108, 0.4708, 0.1016], ["O", "2i", 0.1683, 0.222, 0.4278], ["O", "2i", 0.1724, 0.7611, 0.9194], ["O", "2i", 0.2278, 0.5778, 0.7341], ["O", "2i", 0.2413, 0.127, 0.9025], ["O", "2i", 0.2761, 0.8928, 0.1477], ["O", "2i", 0.2884, 0.8168, 0.5296], ["O", "2i", 0.4076, 0.0775, 0.6733]], "relaxed_in": "r²SCAN", "starting_structure": "a measured one from the Crystallography Open Database"}, "values": {"band_gap_by_G₀W₀_from_HSE06_in_eV": 5.59, "least_direct_gap_by_G₀W₀_from_HSE06_in_eV": 5.63, "excess_of_the_least_direct_gap_over_the_band_gap_by_G₀W₀_from_HSE06_in_eV": 0.04}, "notes_on_the_results": {"notes": ["Band gap by G₀W₀: 5.59 eV, indirect, from a point near k = (0.26, 0.52, 0.41) to the zone-boundary point k = (0.5, 0.5, 0). The least direct gap is 5.63 eV, at the zone-boundary point k = (0.5, 0.5, 0.5). Other k-points, in another valley or along a flat band, lie so near an edge in energy that whether the gap is direct is too close to tell. Taken at face value, the valence band is 0.04 eV lower at the zone-boundary point k = (0.5, 0.5, 0.5) than at a point near k = (0.26, 0.52, 0.41), and the conduction band is about as high at the zone-boundary point k = (0.5, 0.5, 0.5) as at the zone-boundary point k = (0.5, 0.5, 0). In r²SCAN the conduction-band bottom is at a point near k = (0.5, 0.3, 0.33), where G₀W₀'s band is too near its own bottom to tell which is lower. Here k is in the reciprocal axes of the conventional cell.", "In HSE06, G₀W₀'s two edge states lie 4.38 eV apart. With bare exact exchange in place of HSE06's exchange and correlation they would lie 11.3 eV apart, so screening takes back 5.7 eV. The quasiparticles' weights Z are 0.80 at the top and 0.83 at the bottom.", "Convergence: 12 k-points, with the screening and the empty bands cut off at 100 eV, give an unconverged 5.34 eV. Extrapolating the mesh, from 6 and 12 points, changes that by −0.01 eV. Extrapolating the basis, by runs with harder PAW files and cutoffs of up to 260 eV on a coarser mesh, from r²SCAN, and by a remainder that is fitted to higher cutoffs in small cells, changes it by +0.26 eV. An edge lies between the mesh's points, where the correction is interpolated. The numerical error is about ±0.07 eV, mostly from the basis.", "Spin–orbit coupling narrows r²SCAN's gap by 0.02 eV."], "on_the_method": {"caveats": ["An edge lies between the mesh's points, where the correction is interpolated. The numerical error is about ±0.07 eV, mostly from the basis."], "uncertainty_of_the_calculation": {"band gap": "0.07 eV"}}}, "run_times": {"this_calculation": ["G₀W₀@HSE06 quasiparticle energies with their ground state (26 atoms, 6 k-points, 1,205 bands, 100 eV screening cutoff): 72 s on 16 vCPUs (Intel Xeon).", "G₀W₀@HSE06 quasiparticle energies with their ground state (26 atoms, 12 k-points, 1,205 bands, 100 eV screening cutoff): 38 s on 60 vCPUs (AMD EPYC).", "G₀W₀@r²SCAN quasiparticle energies with their ground state, 2 runs (26 atoms, 2 k-points): 27 s (1,205 bands, 100 eV screening cutoff) and 87 s (1,296 bands, 105 eV screening cutoff) on 4 vCPUs (AMD EPYC).", "G₀W₀@r²SCAN quasiparticle energies with their ground state (26 atoms, 2 k-points, 2,431 bands, 165 eV screening cutoff): 61 s on 16 vCPUs (AMD EPYC).", "G₀W₀@r²SCAN quasiparticle energies with their ground state (26 atoms, 2 k-points, 4,685 bands, 260 eV screening cutoff): 1.8 min on 60 vCPUs (AMD EPYC).", "r²SCAN single point with band energies, 2 runs (26 atoms, 24 k-points): 5 s (bands at 4 k-points) and 12 s (bands at 7 k-points) on 16 vCPUs.", "r²SCAN+SOC single point with band energies (26 atoms, 24 k-points, with a search for the band edges over many further k-points): 40 s on 16 vCPUs (AMD EPYC).", "Together these used 3.4 vCPU-hours."]}}